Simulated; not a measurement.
{"formula": "Na3NpO4(OH)2", "space_group": "Fdd2", "property": "effective masses", "method": {"name": "r²SCAN without spin–orbit coupling or phonons, as the bare bands' conductivity masses, averaged over each edge's carriers at 300 K", "program": "The DFT code and BoltzTraP2 26.3.1"}, "notes": ["A carrier's mass is the harmonic mean over directions.", "The distance to the next band is the least at one k-point, among the states within 0.1 eV of the edge.", "Values are capped at 50 mₑ. A heavier mass is only rough, and the interpolation's noise can make it far too light.", "In reality an actinide's 5f bands are much changed by spin–orbit coupling and by correlation, which are left out, so the figures for any edge that is made of them are only a rough guide.", "Coordinates of k are in the reciprocal axes of the conventional cell.", "The remaining notes are on the crystal's structure and ground state.", "Where empty 5f levels set the gap, that in r²SCAN can be far narrower than a hybrid functional's, and we haven't tested it against measurement.", "With spin–orbit coupling a gap in r²SCAN is usually too narrow, so it needn't be nearer the real one than the gap without."], "caution": "Some of these results are doubtful; see the notes after them.", "values": {"electron_mass_mₑ": "over 50", "electron_masses_by_direction_mₑ": {"along c": "over 50", "along a": "over 50", "along b": "over 50"}, "electron_density_of_states_mass_mₑ": "over 50", "conduction_bottom_at": "zone-boundary point k = (0, 0, 1)", "distance_to_the_next_conduction_band_eV": 0.0, "hole_mass_mₑ": 10, "hole_masses_by_direction_mₑ": {"along b": 5.2, "along a": 12, "along c": 41}, "hole_density_of_states_mass_mₑ": 15, "effective_density_of_valence_states_at_300_K_per_cm3": 1.5e+21, "valence_top_at": "near k = (0, 0.89, 0)", "distance_to_the_next_valence_band_eV": 0.0}, "structure": {"cell": {"a": 5.927, "b": 20.072, "c": 10.211}, "sites": [["Na", "8a", 0, 0, 0], ["Na", "16b", 0.0042, 0.0911, 0.3422], ["Np", "8a", 0, 0, 0.6656], ["O", "16b", 0.0579, 0.3205, 0.402], ["O", "16b", 0.1054, 0.3027, 0.7851], ["O", "16b", 0.1094, 0.3022, 0.0482], ["H", "16b", 0.0065, 0.3624, 0.3651]], "relaxed_in": "r²SCAN", "starting_structure": "a measured one from the Crystallography Open Database"}, "ground_state": {"method": "r²SCAN", "program": "dft", "energy_above_hull_meV_per_atom": 5, "magnetic_order": "none"}, "notes_on_the_results": {"notes": ["Electrons, whose edge lies at the zone-boundary point k = (0, 0, 1): 1500 mₑ along c, 1700 along a and 27000 along b, with a harmonic mean of 2300. Their density-of-states mass, with all bands and valleys, is 59 mₑ. Two bands meet at the edge.", "The gap of these bands, 1.72 eV, is well under HSE06's with spin–orbit coupling, 3.14, so their edges may be other states than the real ones, or have other shapes."], "on_the_method": {"known_error": "We have no test on bands as narrow as its electrons' and holes', whose masses depend strongly on the functional, and whose real carriers often hop as small polarons."}}, "run_times": {"this_property": ["r²SCAN single point with band energies, 5 runs (24 atoms, 32 k-points): from 15 s (bands at 40 k-points) to 62 s (bands at 320 k-points) on 16 vCPUs (AMD EPYC), summing to 3.8 min.", "r²SCAN single point with band energies (24 atoms, 32 k-points, bands at 2 k-points): 31 s on 4 vCPUs (AMD EPYC).", "BoltzTraP2, band interpolation and Boltzmann transport (24 atoms, 9 bands, 334 irreducible k-points): 6 s on 4 vCPUs (AMD EPYC).", "Together these used 63 vCPU-minutes."]}}